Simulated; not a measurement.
{"formula": "La2Ag4GaAl3", "space_group": "P-4m2", "property": "relaxed structure and formation energy", "method": {"name": "r²SCAN", "program": "dft", "known_error": "On alloys and other crystals with few anions or none in our tests, it missed measured formation enthalpies by 0.05 eV per atom and volumes by 1.5% on average. Its competing phases and elements may have used any of our builds. Put on one zero, their energies agreed within 0.13 meV per atom in nine of ten, but about one magnetic run in fifty ended in another state."}, "notes": ["A learned potential took the relaxation's first steps, and DFT finished it. No distortion of lower symmetry was looked for, except any that an order of spins or orbitals brings, so the crystal may be unstable against one.", "The hull is built from a list of measured and predicted phases of these elements, in the same method. Most of those were relaxed by a learned potential and then loosely by DFT, which in a few left the potential's cell as it was.", "In our tests the cohesive energies of 22 transition metals missed by 0.4 eV per atom on average, and a compound carries its elements' errors in proportion.", "The states at the Fermi level are averaged over about 0.1 eV.", "A label such as Ag1 counts that element's sites, in the structure's order.", "The formation energy is relative to double hcp La, fcc Ag, α-Ga and fcc Al.", "Our list of phases has no other structure of this formula, so none was compared."], "structure": {"cell": {"a": 4.453, "c": 10.748}, "sites": [["La", "2g", 0, 0.5, 0.2534], ["Ag", "1a", 0, 0, 0], ["Ag", "1b", 0.5, 0.5, 0], ["Ag", "2g", 0, 0.5, 0.6305], ["Ga", "1c", 0.5, 0.5, 0.5], ["Al", "1d", 0, 0, 0.5], ["Al", "2g", 0, 0.5, 0.8697]], "relaxed_in": "r²SCAN", "before_relaxation": {"source": "a calculated one from the Alexandria database", "space_group": "P-4m2", "cell": {"a": 4.479, "c": 10.774}, "sites": [["La", "2g", 0, 0.5, 0.2516], ["Ag", "1a", 0, 0, 0], ["Ag", "1b", 0.5, 0.5, 0], ["Ag", "2g", 0, 0.5, 0.6317], ["Ga", "1c", 0.5, 0.5, 0.5], ["Al", "1d", 0, 0, 0.5], ["Al", "2g", 0, 0.5, 0.869]]}}, "values": {"formation_energy_eV_per_atom": -0.379, "energy_above_hull_meV_per_atom": 62, "cohesive_energy_eV_per_atom": 3.67, "band_gap_eV": 0.0, "states_at_fermi_level_per_eV_per_atom": 0.62, "unenhanced_sommerfeld_coefficient_mJ_per_K2_per_mol_of_atoms": 1.45, "density_g_per_cm3": 6.7, "volume_Å3_per_atom": 21.31, "magnetic_order": "none", "dimensions_of_bonding": 3, "is_polar": false, "nearest_neighbours_Å": {"Ag–Al": 2.57, "Ag–Ga": 2.63, "La–Ag": 3.39}, "neighbours": {"La": "8 Ag (4 at 3.39 and 4 at 3.52 Å), 6 Al (4 at 3.42 and 2 at 3.46 Å) and 2 Ga at 3.46 Å", "Ag1 and Ag2": "4 Al at 2.63 Å, 4 Ag at 3.15 Å and 4 La at 3.52 Å [distorted cuboctahedron]", "Ag3": "3 Al (1 at 2.57 and 2 at 2.63 Å), 2 Ga at 2.63 Å and 4 La at 3.39 Å", "Ga": "4 Ag at 2.63 Å, 4 Al at 3.15 Å and 4 La at 3.46 Å", "Al1": "4 Ag at 2.63 Å, 4 Ga at 3.15 Å and 4 La at 3.46 Å", "Al2": "5 Ag (1 at 2.57 and 4 at 2.63 Å) and 4 La at 3.42 Å"}, "lowest_mixture_of_other_formulas": [{"formula": "La2Ag5Al5", "space_group": "Pmmm", "share_of_atoms": 0.72, "formation_energy_eV_per_atom": -0.394, "structure_is_from": "Alexandria"}, {"formula": "LaGa2", "space_group": "P6/mmm", "share_of_atoms": 0.133, "formation_energy_eV_per_atom": -0.819, "structure_is_from": "the Materials Project"}, {"formula": "La14Ag51", "space_group": "P-6", "share_of_atoms": 0.113, "formation_energy_eV_per_atom": -0.253, "structure_is_from": "the Materials Project"}, {"formula": "LaAgGa", "space_group": "Imm2", "share_of_atoms": 0.034, "formation_energy_eV_per_atom": -0.565, "structure_is_by_analogy": true}], "energy_above_that_mixture_meV_per_atom": 62}, "notes_on_the_results": {"notes": ["No lower state came from starting with parallel or opposed spins."]}, "run_times": {"relaxation_and_ground_state": ["The learned potential PET-MAD, first guess at the structure, which DFT may not use (10 atoms): 9 s on 4 vCPUs (Intel Xeon).", "r²SCAN single point, 9 runs: from 11 s (10 atoms, 144 k-points, light settings) to 51 s (20 atoms, 72 k-points, spin-polarised, light settings) on 4 vCPUs (AMD EPYC), summing to 3.6 min.", "r²SCAN single point, 2 runs (20 atoms, 72 k-points, spin-polarised, light settings): 23 to 26 s each on 16 vCPUs (AMD EPYC).", "r²SCAN relaxation (10 atoms, 196 k-points, 5 steps): 10 s on 16 vCPUs (AMD EPYC).", "r²SCAN single point with band energies (10 atoms, 200 k-points, bands at 121 k-points): 13 s on 16 vCPUs (AMD EPYC).", "Together these used 34 vCPU-minutes."]}}